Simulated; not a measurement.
{"material": "amorphous SiO₂/largely crystalline HfO₂ with an oxide layer of Be, at 3.6×10¹⁴ cations/cm²", "family": "thinner and thicker dipole layers between amorphous silica and largely crystalline hafnia", "design": {"dopant": "Be", "codopant": null, "share": 50, "cations": 4}, "added_cations_1e14_per_cm2": {"Be": 3.63}, "method": "Learned potentials made this structure. NEP89 quenched the two films, and PET-MAD relaxed them, and then, with every mass set to 25 u, melted the middle of the stack at 5000 K, held it at 3200 K for 4.5 ps, cooled it to 1400 K in 9 ps and then to 100 K, and relaxed it. r²SCAN at 500 eV (PAW, Γ point, dipole correction) then relaxed it for up to 12 steps, towards 0.12 eV/Å. Atoms tagged 0 stayed where the potentials put them, and those tagged 2 moved as one body. The undoped stacks' and crystalline oxides' values were calculated beforehand in the DFT code, with the same PAW files. A threshold shift is the vacuum step of a blank, which is the same stack with a layer of HfO₂, less this stack's. The blank's layer has as many cations as this one. What HSE06 adds to the blank is taken from a blank with eight. No cell was tested for whether bonds still join the silica to the hafnia.", "check_against_measurements": "At this dose the method failed its check. With La, Al and Y, mean shifts from the blank were 0.165 V off, where predicting no shift gives 0.166, though the three came out in the measured order. From the stack with no layer, which wasn't the check's zero, they were 0.05 V off. The measured values were interpolated or scaled from other doses, and the other elements and quantities are unchecked at this one. No measured shift was compared for Be.", "limits": "There is no silicon channel, gate metal or fixed charge, and the layer was put at the interface by hand. The potentials have no explicit long-range electrostatics. PET-MAD's energies favour large dipoles more than r²SCAN's do, so it probably exaggerates differences between layers. The slab's free faces can set its gap. The melt's height is fixed by an assumed volume for each oxide, which the added thickness mostly repeats.", "note": "This is one small glass. Its step scatters from glass to glass by 0.6 to 1.2 V, depending on the layer, so only the mean of many is a prediction. A state's shares are as the DFT code divides it among the atoms, and another division would give other shares.", "zero_of_the_shifts": "The blank only adds HfO₂ to HfO₂, which should shift nothing, yet its vacuum step lies 0.21 ± 0.05 V from that of the stack with no layer, for an unknown cause. So the zero of these shifts is unsure by about that much, and those from the blank were mostly more negative than the measured ones.", "threshold_shift_of_all_cells_V": {"mean": 0.007, "standard_error": 0.064, "cells": 128, "mean_from_the_stack_with_no_layer": 0.22}, "r2SCAN": {"vacuum_step_hafnia_less_silica_eV": -1.377, "slab_gap_eV": 4.465, "highest_filled_state_shares": {"O": 0.95, "Si": 0.0, "Hf": 0.05, "Be": 0.0}, "lowest_empty_state_shares": {"O": 0.39, "Si": 0.0, "Hf": 0.59, "Be": 0.01}, "threshold_shift_V": 0.317, "largest_force_left_eV_per_angstrom": 0.079, "dopants": {"Be": {"effective_coordination_number": 3.42, "oxygen_bond_angstrom": 1.575, "share_of_its_oxygens_on_Si": 0.5, "share_of_its_oxygens_on_Hf": 0.9}}, "Si_O_Si_bridges": 40, "oxygens_on_one_Si": 17, "O_O_bonds": 0}, "structure_from_the_learned_potentials": {"cell_angstrom": [10.5, 10.5, 27.0], "elements": "O O Si O O O O Si Si O O Si O O O Si O O Si Si Si O O Si O O O Si O O Si Si O O O O O Si Si O O O Si Si O O Si O O Si O O O O O O O O O Si O Si Si O O O O Si Si O O Si Hf O O O Hf Hf O O O Hf O Hf O Hf Hf O O Hf Hf O O O O Hf O O O O Hf Hf O Hf Hf O O O O O O O O O Hf Hf Hf Hf O O O O O Hf O O Hf O O O O Hf O O O Hf Hf O O O Hf O O O O Be O Be O O Be Be", "tags": "10001011101011000110110111110011001110110101000100010101111001010000100011221212111121222222212221121212211211221112122212211111111212221122122111111111", "positions_angstrom": [[9.669, 2.086, 11.186], [0.514, 7.755, 7.978], [7.578, 5.099, 6.016], [5.448, 2.96, 7.371], [0.089, 8.47, 11.487], [6.96, 9.418, 5.799], [8.479, 3.413, 17.332], [8.78, 2.289, 12.562], [3.198, 0.192, 9.51], [1.35, 4.02, 5.432], [5.767, 8.1, 11.656], [0.034, 3.964, 6.416], [2.165, 0.497, 10.711], [5.385, 0.067, 12.375], [3.249, 5.728, 5.662], [6.077, 6.374, 8.27], [7.47, 6.648, 5.443], [10.095, 6.3, 9.961], [8.853, 1.477, 9.914], [3.808, 7.034, 6.426], [5.797, 1.63, 12.207], [2.069, 7.153, 16.417], [5.039, 7.69, 5.598], [1.28, 10.172, 14.925], [2.556, 4.287, 11.445], [7.739, 0.384, 10.473], [7.216, 2.484, 12.221], [5.597, 6.548, 11.246], [6.71, 7.757, 7.703], [0.316, 5.029, 7.608], [6.644, 1.23, 9.535], [4.728, 9.336, 11.578], [4.504, 6.445, 7.8], [2.979, 3.756, 7.503], [9.031, 0.983, 13.498], [4.474, 9.809, 10.033], [9.158, 3.722, 13.298], [4.164, 3.02, 8.328], [9.431, 2.296, 16.645], [9.59, 7.772, 16.718], [4.05, 3.232, 5.18], [2.041, 5.857, 9.283], [5.555, 2.891, 5.764], [10.138, 6.912, 11.504], [9.461, 0.794, 8.61], [3.743, 1.508, 8.736], [9.966, 0.881, 7.081], [5.497, 1.77, 10.554], [0.534, 10.145, 6.768], [2.902, 4.169, 5.912], [2.411, 9.718, 8.508], [6.344, 6.244, 9.845], [6.595, 4.036, 5.252], [10.425, 10.24, 15.755], [0.008, 2.388, 6.804], [7.711, 2.49, 9.297], [6.126, 5.592, 12.45], [4.028, 6.31, 10.94], [0.852, 6.14, 12.36], [0.559, 6.25, 8.619], [9.084, 4.483, 5.851], [8.001, 0.439, 14.65], [1.488, 8.949, 7.422], [4.256, 4.096, 9.547], [8.576, 0.774, 6.271], [6.12, 1.372, 5.589], [6.996, 5.216, 7.552], [7.029, 0.372, 6.525], [3.188, 5.151, 10.197], [2.605, 8.134, 6.536], [6.599, 0.377, 8.15], [6.583, 7.89, 6.079], [1.525, 9.739, 12.111], [2.922, 2.106, 18.131], [6.463, 5.54, 21.812], [1.544, 0.292, 20.006], [6.893, 4.749, 16.771], [2.655, 9.039, 20.288], [6.776, 3.866, 14.898], [9.321, 3.791, 19.808], [2.515, 10.466, 15.902], [1.588, 6.734, 14.467], [1.278, 3.676, 13.38], [3.864, 3.854, 17.654], [4.02, 2.042, 21.777], [5.497, 2.246, 15.347], [0.068, 0.289, 21.394], [4.074, 0.293, 19.812], [9.269, 2.042, 21.768], [2.658, 2.042, 20.297], [7.905, 5.54, 20.284], [9.268, 5.545, 21.764], [6.464, 9.035, 21.813], [0.654, 9.023, 18.462], [1.212, 2.04, 21.82], [5.319, 0.287, 21.397], [4.071, 3.789, 19.813], [6.591, 1.068, 14.194], [3.209, 8.974, 18.215], [6.79, 3.788, 20.006], [3.963, 7.225, 17.604], [5.318, 7.287, 21.391], [0.146, 5.432, 14.95], [5.319, 3.788, 21.398], [7.906, 2.039, 20.29], [2.776, 5.511, 18.213], [3.208, 5.72, 14.038], [1.541, 3.79, 20.007], [8.004, 5.585, 18.225], [5.575, 8.044, 16.835], [9.318, 7.289, 19.801], [6.791, 0.289, 20.003], [10.263, 1.567, 17.776], [7.83, 9.382, 14.974], [3.586, 0.299, 17.502], [0.066, 3.79, 21.396], [7.702, 5.323, 13.573], [2.655, 5.542, 20.291], [1.21, 5.543, 21.814], [9.322, 0.294, 19.806], [0.032, 5.104, 17.673], [4.069, 7.288, 19.807], [6.463, 2.036, 21.817], [7.535, 8.115, 16.434], [5.718, 3.104, 17.234], [1.342, 8.682, 14.127], [9.799, 10.095, 17.674], [3.662, 3.315, 15.525], [3.302, 8.92, 12.218], [7.982, 9.249, 18.082], [1.358, 0.572, 13.572], [0.066, 7.29, 21.388], [5.162, 0.677, 16.504], [1.538, 7.29, 19.996], [4.021, 9.038, 21.763], [7.905, 9.039, 20.283], [3.236, 3.832, 13.587], [7.518, 6.266, 15.375], [6.789, 7.289, 19.995], [1.212, 9.037, 21.813], [0.502, 7.136, 17.836], [9.27, 9.041, 21.758], [4.019, 5.543, 21.768], [5.106, 5.514, 17.26], [10.389, 3.164, 15.659], [10.491, 3.896, 14.225], [8.342, 1.242, 16.046], [9.237, 4.456, 18.287], [8.819, 6.492, 12.368], [4.756, 2.527, 13.145], [0.089, 4.628, 16.252], [1.27, 4.673, 12.163]]}, "structure_after_r2SCAN": {"cell_angstrom": [10.5, 10.5, 27.0], "elements": "O O Si O O O O Si Si O O Si O O O Si O O Si Si Si O O Si O O O Si O O Si Si O O O O O Si Si O O O Si Si O O Si O O Si O O O O O O O O O Si O Si Si O O O O Si Si O O Si Hf O O O Hf Hf O O O Hf O Hf O Hf Hf O O Hf Hf O O O O Hf O O O O Hf Hf O Hf Hf O O O O O O O O O Hf Hf Hf Hf O O O O O Hf O O Hf O O O O Hf O O O Hf Hf O O O Hf O O O O Be O Be O O Be Be", "tags": "10001011101011000110110111110011001110110101000100010101111001010000100011221212111121222222212221121212211211221112122212211111111212221122122111111111", "positions_angstrom": [[9.686, 2.209, 11.092], [0.514, 7.755, 7.978], [7.578, 5.099, 6.016], [5.448, 2.96, 7.371], [0.043, 8.496, 11.424], [6.96, 9.418, 5.799], [8.427, 3.508, 17.216], [8.782, 2.402, 12.46], [3.197, 0.194, 9.503], [1.35, 4.02, 5.432], [5.714, 8.109, 11.672], [0.034, 3.964, 6.416], [2.158, 0.529, 10.688], [5.246, 0.071, 12.378], [3.249, 5.728, 5.662], [6.077, 6.374, 8.27], [7.47, 6.648, 5.443], [10.08, 6.282, 9.937], [8.851, 1.527, 9.877], [3.808, 7.034, 6.426], [5.845, 1.606, 12.268], [2.052, 7.245, 16.301], [5.039, 7.69, 5.598], [1.154, 10.268, 14.836], [2.526, 4.314, 11.382], [7.782, 0.42, 10.487], [7.219, 2.608, 12.133], [5.564, 6.568, 11.228], [6.71, 7.757, 7.703], [0.316, 5.029, 7.608], [6.646, 1.218, 9.548], [4.65, 9.326, 11.579], [4.504, 6.445, 7.8], [2.979, 3.756, 7.503], [9.024, 1.057, 13.348], [4.443, 9.776, 10.022], [9.183, 3.811, 13.216], [4.164, 3.02, 8.328], [9.328, 2.37, 16.502], [9.572, 7.889, 16.596], [4.05, 3.232, 5.18], [2.049, 5.883, 9.242], [5.555, 2.891, 5.764], [10.104, 6.94, 11.455], [9.461, 0.794, 8.61], [3.743, 1.508, 8.736], [9.966, 0.881, 7.081], [5.515, 1.719, 10.583], [0.534, 10.145, 6.768], [2.902, 4.169, 5.912], [2.411, 9.718, 8.508], [6.341, 6.259, 9.845], [6.595, 4.036, 5.252], [10.258, 10.402, 15.606], [0.008, 2.388, 6.804], [7.685, 2.493, 9.25], [6.063, 5.595, 12.425], [4.003, 6.338, 10.891], [0.821, 6.172, 12.31], [0.559, 6.25, 8.619], [9.084, 4.483, 5.851], [7.98, 0.523, 14.479], [1.488, 8.949, 7.422], [4.268, 4.103, 9.538], [8.576, 0.774, 6.271], [6.12, 1.372, 5.589], [6.996, 5.216, 7.552], [7.029, 0.372, 6.525], [3.186, 5.168, 10.149], [2.605, 8.134, 6.536], [6.599, 0.377, 8.15], [6.583, 7.89, 6.079], [1.467, 9.777, 12.054], [2.892, 2.179, 18.015], [6.422, 5.617, 21.685], [1.503, 0.369, 19.879], [6.854, 4.832, 16.667], [2.614, 9.116, 20.16], [6.783, 3.915, 14.81], [9.28, 3.867, 19.68], [2.347, 10.543, 15.869], [1.58, 6.811, 14.355], [1.287, 3.721, 13.335], [3.833, 3.925, 17.538], [3.979, 2.119, 21.649], [5.492, 2.309, 15.249], [0.027, 0.365, 21.266], [4.033, 0.369, 19.685], [9.228, 2.118, 21.64], [2.617, 2.118, 20.169], [7.864, 5.616, 20.157], [9.226, 5.621, 21.636], [6.423, 9.112, 21.685], [0.638, 9.1, 18.331], [1.17, 2.117, 21.693], [5.278, 0.363, 21.27], [4.03, 3.866, 19.685], [6.564, 1.146, 13.945], [3.196, 9.046, 18.089], [6.749, 3.864, 19.878], [3.929, 7.296, 17.473], [5.277, 7.364, 21.263], [0.178, 5.494, 14.893], [5.278, 3.865, 21.27], [7.865, 2.116, 20.162], [2.733, 5.581, 18.079], [3.199, 5.786, 13.96], [1.5, 3.867, 19.879], [7.975, 5.674, 18.103], [5.542, 8.086, 16.666], [9.277, 7.365, 19.674], [6.75, 0.365, 19.875], [10.113, 1.618, 17.648], [7.765, 9.481, 14.833], [3.534, 0.373, 17.382], [0.025, 3.866, 21.268], [7.672, 5.35, 13.495], [2.614, 5.618, 20.163], [1.169, 5.619, 21.687], [9.281, 0.37, 19.678], [-0.005, 5.182, 17.587], [4.028, 7.364, 19.679], [6.422, 2.113, 21.689], [7.49, 8.195, 16.283], [5.69, 3.166, 17.128], [1.221, 8.765, 14.078], [9.748, 10.139, 17.569], [3.668, 3.374, 15.433], [3.209, 8.887, 12.187], [7.917, 9.318, 17.944], [1.313, 0.646, 13.482], [0.025, 7.366, 21.26], [5.084, 0.706, 16.316], [1.496, 7.367, 19.868], [3.98, 9.114, 21.635], [7.864, 9.115, 20.155], [3.247, 3.894, 13.498], [7.503, 6.331, 15.272], [6.748, 7.366, 19.868], [1.171, 9.113, 21.685], [0.47, 7.211, 17.711], [9.229, 9.117, 21.63], [3.978, 5.619, 21.64], [5.076, 5.578, 17.186], [10.351, 3.226, 15.573], [10.497, 3.974, 14.157], [8.162, 1.434, 15.836], [9.192, 4.534, 18.169], [8.774, 6.538, 12.302], [4.755, 2.578, 13.103], [0.089, 4.68, 16.179], [1.253, 4.702, 12.117]]}, "run_times": ["melt and quench of 2 cells with the learned potential PET-MAD, 64 runs (152 atoms): 2,042 to 4,110 s each on 4 vCPUs (AMD EPYC, Intel Xeon).", "r²SCAN relaxation, 128 runs (152 atoms): 95 to 919 s each on 16 vCPUs (AMD EPYC, Intel Xeon).", "HSE06 single point, 4 runs (152 atoms): 384 to 696 s each on 16 vCPUs (AMD EPYC, Intel Xeon)."]}